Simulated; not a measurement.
{"formula": "HfZr2Rh", "space_group": "Cmcm", "property": "electric field gradients and quadrupole couplings", "method": {"name": "r²SCAN", "program": "dft", "known_error": "In our tests on 74 crystals, 83 quadrupole couplings of various elements lay typically 10% from the measured ones, and within 25% four times in five, though small ones can be far off."}, "notes": ["The gradients are for atoms at rest. Vzz is the tensor's principal value of largest size. A coupling is the size of eQVzz/h, for the isotope's tabulated quadrupole moment Q (Stone, IAEA, INDC(NDS)-0833, 2021).", "Spin–orbit coupling is left out, which can move the gradients at and beside Hf. In our tests it moved some heavy elements' by next to nothing, and Bi's in Bi₂Se₃ by over half."], "caution": "Some of these results are doubtful; see the notes after them.", "values": {"sites": {"Hf": {"Vzz_1e21_V_per_m2": -4.33, "asymmetry": 0.18, "Vzz_axis": "along b", "isotope": "177Hf", "quadrupole_coupling_size_MHz": 353, "highest_NQR_line_MHz": 75.4}, "Zr": {"Vzz_1e21_V_per_m2": 4.78, "asymmetry": 0.89, "isotope": "91Zr", "quadrupole_coupling_size_MHz": 20.3, "highest_NQR_line_MHz": 5.47}, "Rh": {"Vzz_1e21_V_per_m2": 11.6, "asymmetry": 0.26}}}, "structure": {"cell": {"a": 3.27, "b": 10.742, "c": 9.368}, "sites": [["Hf", "4c", 0, 0.078, 0.25], ["Zr", "8f", 0, 0.369, 0.0485], ["Rh", "4c", 0, 0.7768, 0.25]], "relaxed_in": "r²SCAN", "starting_structure": "a calculated one from the Alexandria database"}, "ground_state": {"method": "r²SCAN", "program": "dft", "energy_above_hull_meV_per_atom": 30, "magnetic_order": "none"}, "notes_on_the_results": {"notes": ["At Zr and Rh, a coarser mesh of k-points may change the gradient by up to a quarter, or by 0.04 × 10²¹ V/m² where it is small.", "Where the asymmetry is near 1, Vzz's sign and axis say little."]}, "run_times": {"this_property": ["r²SCAN single point with electric field gradients, 2 runs (8 atoms): 18 s (1,176 k-points) and 31 s (2,520 k-points) on 16 vCPUs (AMD EPYC)."]}}